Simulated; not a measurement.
{"formula": "Y4Pt3Ga", "space_group": "Pmm2", "property": "orbital make-up of the electronic states", "method": {"name": "r²SCAN, with Löwdin's projections of the states", "program": "our DFT code", "known_error": "In our tests on 61 crystals, our DFT code and VASP agreed within 0.05 eV on a centre and 1 point on a share nine times in ten, but another choice of orbitals often changes a share by 10 to 60% of itself, and typically moves a centre by 0.1 eV, or by 0.3 for an early metal's d and 0.7 for a metal's p."}, "notes": ["Our DFT code projects the states on free atoms' orbitals, made orthogonal by Löwdin's method, and our own script averages over energy, so counts and shares are approximate.", "A shell's centre is the mean energy of the middle 80% of its filled states, over all its element's atoms, and its marks are the means around their 10% and 90% points. Its count includes its share of the bonds, so a formally empty shell has one too.", "Energies are from the Fermi level, and states are counted down to −12 eV, or −17 for Y 4d, Ga 4s and Ga 4p. A shell may have gaps between its marks, so its centre is a mean and needn't be a level. Weight in a distant band can pull a mark far out, and the centre too.", "Densities of states are of both spins, and are converged to about 5%, except beside narrow peaks and in dips. Those at the Fermi level are averaged over about 0.1 eV, so beside a steep edge they take in its tail.", "The rest of the states lies in shells that aren't named, such as most elements' outer s, or in no orbital, as between the atoms. Most metals' empty p shells aren't projected on, so their neighbours' counts and shares take in part of that weight.", "The d shell of Y is wide enough to take in part of the neighbours' states, so its weight in the filled states and at the Fermi level can be too high.", "These states are calculated without spin–orbit coupling, which would split Pt 5d."], "structure": {"cell": {"a": 3.794, "b": 4.439, "c": 10.678}, "sites": [["Y", "1a", 0, 0, 0], ["Y", "1b", 0, 0.5, 0.2861], ["Y", "1c", 0.5, 0, 0.501], ["Y", "1d", 0.5, 0.5, 0.7718], ["Pt", "1a", 0, 0, 0.7263], ["Pt", "1b", 0, 0.5, 0.5534], ["Pt", "1c", 0.5, 0, 0.2176], ["Ga", "1d", 0.5, 0.5, 0.0629]], "relaxed_in": "r²SCAN", "starting_structure": "a calculated one from the Alexandria database"}, "values": {"filled_shells": {"Y 4d": {"electrons_per_atom": 2.0, "centre_eV": -2.52, "lower_mark_eV": -5.1, "upper_mark_eV": -0.3}, "Pt 5d": {"electrons_per_atom": 9.0, "centre_eV": -3.48, "lower_mark_eV": -4.6, "upper_mark_eV": -2.4}, "Ga 4s": {"electrons_per_atom": 1.2, "centre_eV": -6.46, "lower_mark_eV": -7.8, "upper_mark_eV": -2.6}, "Ga 4p": {"electrons_per_atom": 2.4, "centre_eV": -2.07, "lower_mark_eV": -4.6, "upper_mark_eV": -0.4}}, "states_at_the_fermi_level_per_eV_per_atom": 0.66, "mean_states_per_eV_per_atom_in_ranges_from_the_fermi_level": {"−1.5 to 0 eV": 0.51, "−0.3 to 0 eV": 0.56, "0 to 0.3 eV": 0.75, "0 to 1.5 eV": 0.67}, "shares_at_the_fermi_level_percent": {"Y 4d": 61, "Ga 4p": 11, "Pt 5d": 7, "Ga 4s": 1, "the rest": 20}, "states_at_the_fermi_level_per_eV_per_atom_of_its_element": {"Y 4d": 0.8, "Pt 5d": 0.13, "Ga 4s": 0.027, "Ga 4p": 0.6}}, "ground_state": {"method": "r²SCAN", "program": "our DFT code", "energy_above_hull_meV_per_atom": 17, "magnetic_order": "none"}, "notes_on_the_results": {"notes": ["Within 1.5 eV of the Fermi level the density of states, per eV and atom and averaged over about 0.1 eV, is highest (0.90) at the upper end of that range. Within 1.5 eV of the Fermi level it is lowest (0.32) at the lower end of that range."]}, "run_times": {"this_property": ["Our DFT code, r²SCAN single point with density of states (8 atoms, 288 k-points, 1,530-point k-mesh for the density of states): 40 s on 16 vCPUs (AMD EPYC)."]}}